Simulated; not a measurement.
{"formula": "Bi12GeO20", "space_group": "I23", "property": "the elastic constants, and the bulk, shear and Young's moduli", "method": {"name": "small strains, starting from the crystal as relaxed in r²SCAN+D3", "program": "our DFT code", "run_in": "r²SCAN+D3", "as_run": ["Our DFT code strained the relaxed crystal, in r²SCAN+D3."], "in_general": "The cell is strained slightly along each independent direction, its atoms are relaxed, and the elastic constants are read from the stresses, in the ground state's own method and magnetic order. The moduli are Hill's means for a dense polycrystal at 0 K. They say how a perfect crystal gives at first, and nothing of when it yields or breaks. Our DFT code, VASP or ABINIT gives the forces and stresses, and our own scripts fit the constants to them. Outside our DFT code they also relax the atoms, and they correct VASP's stress for its cutoff."}, "notes": ["Our DFT code strained the relaxed crystal, in r²SCAN+D3."], "values": {"bulk_modulus_in_GPa": 67, "shear_modulus_in_GPa": 36, "Young's_modulus_in_GPa": 92}, "structure": {"cell": {"a": 10.126}, "sites": [["Bi", "24f", 0.0157, 0.1754, 0.6808], ["Ge", "2a", 0, 0, 0], ["O", "8c", 0.1008, 0.1008, 0.1008], ["O", "8c", 0.305, 0.305, 0.305], ["O", "24f", 0.0128, 0.3662, 0.2491]], "relaxed_in": "r²SCAN+D3", "starting_structure": "a measured one from the Crystallography Open Database"}, "notes_on_the_results": {"notes": ["Elastic constants in GPa (atoms relaxed under strains of about 1%): C₁₁ = 137, C₁₂ = 31.4, C₄₄ = 27.9.", "A polycrystal, by Hill's mean: bulk modulus 66.6 GPa, shear modulus 36.1 GPa, Young's modulus 91.7 GPa, Poisson's ratio 0.27."]}, "run_times": {"this_calculation": ["Our DFT code, r²SCAN+D3 relaxation in a fixed cell for the elastic constants, 3 runs (33 atoms, 32 k-points): from 12 s (1 step) to 1.7 min (10 steps) on 16 vCPUs (AMD EPYC), summing to 3.5 min."]}}